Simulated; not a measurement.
{"formula": "CaNi4B", "space_group": "P6/mmm", "property": "electric field gradients and quadrupole couplings", "method": {"name": "r²SCAN", "program": "our DFT code", "known_error": "In our tests on 74 crystals, 83 quadrupole couplings of various elements lay typically 10% from the measured ones, and within 25% four times in five, though small ones can be far off."}, "notes": ["The gradients are for atoms at rest. Vzz is the tensor's principal value of largest size. A coupling is the size of eQVzz/h, for the isotope's tabulated quadrupole moment Q (Stone, IAEA, INDC(NDS)-0833, 2021). A site's number counts its element's sites in the structure's order."], "caution": "Some of these results are doubtful; see the notes after them.", "values": {"sites": {"Ca1": {"Vzz_1e21_V_per_m2": 2.71, "asymmetry": 0.0, "isotope": "43Ca", "quadrupole_coupling_size_MHz": 2.67, "highest_NQR_line_MHz": 0.572}, "Ca2": {"Vzz_1e21_V_per_m2": 3.84, "asymmetry": 0.0, "isotope": "43Ca", "quadrupole_coupling_size_MHz": 3.79, "highest_NQR_line_MHz": 0.812}, "Ni1": {"Vzz_1e21_V_per_m2": -1.56, "asymmetry": 0.0, "isotope": "61Ni", "quadrupole_coupling_size_MHz": 6.12, "highest_NQR_line_MHz": 3.06}, "Ni2": {"Vzz_1e21_V_per_m2": -3.43, "asymmetry": 0.11, "isotope": "61Ni", "quadrupole_coupling_size_MHz": 13.4, "highest_NQR_line_MHz": 6.74}, "B": {"Vzz_1e21_V_per_m2": -0.56, "asymmetry": 0.0, "Vzz_axis": "along c", "isotope": "11B", "quadrupole_coupling_size_MHz": 0.554, "highest_NQR_line_MHz": 0.277}}}, "structure": {"cell": {"a": 4.995, "c": 6.776}, "sites": [["Ca", "1a", 0, 0, 0], ["Ca", "1b", 0, 0, 0.5], ["Ni", "2c", "1/3", "2/3", 0], ["Ni", "6i", 0.5, 0, 0.2946], ["B", "2d", "1/3", "2/3", 0.5]], "relaxed_in": "r²SCAN", "starting_structure": "a measured one from the Crystallography Open Database"}, "ground_state": {"method": "r²SCAN", "program": "our DFT code", "energy_above_hull_meV_per_atom": 0, "magnetic_order": "none"}, "notes_on_the_results": {"notes": ["By Löwdin's projections, B's p orbital along the axis of Vzz holds 1.02 electrons, and the two across it 0.90 each on average. These counts move charge from anions to cations, so they compare only between sites with like neighbours, and to about 0.03 electron. In our tests an imbalance of under 0.2 electron followed the gradient poorly.", "The gradient at Ni1 and Ni2 is less sure than the known error says. In our repeats of gradients over 0.3 × 10²¹ V/m² that passed our other checks, our DFT code's and VASP's sizes differed by over a quarter at 17 of 48 sites of Ni and 12 of 44 of Ir, against 4% of all others.", "At Ca1, Ca2, Ni1 and Ni2, a coarser mesh of k-points may change the gradient by up to a quarter, or by 0.04 × 10²¹ V/m² where it is small."]}, "run_times": {"this_property": ["Our DFT code, r²SCAN single point with electric field gradients (12 atoms, 1,690 k-points): 14 s on 16 vCPUs (AMD EPYC).", "Our DFT code, r²SCAN single point with electric field gradients (12 atoms, 800 k-points): 21 s on 4 vCPUs (AMD EPYC).", "Our DFT code, r²SCAN single point (12 atoms, 800 k-points): 24 s on 4 vCPUs (AMD EPYC).", "Together these used 6.7 vCPU-minutes."]}}